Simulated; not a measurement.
{"property": "core-level binding energies and their shifts (XPS)", "surface": "α-cristobalite SiO₂(101) with 4.9 single silanols per nm²", "species": "What this step leaves on the surface.", "step": "Hydrogen abstraction by a radical, on α-cristobalite SiO₂(101) with 4.9 single silanols per nm²: first Zr(NMe₂)₄ binds at O–H and loses NMe₂ as HNMe₂; and in this step the radical H takes a hydrogen from the grafted group's NMe₂", "equation": "O–Zr(NMe₂)₃* + H → O–Zr(NMe₂)₂(NMeCH₂)* + H₂", "notation": "A star marks what is bound to the surface. The atoms before a grafted atom count the surface's hydrogens that its ligands have taken, and it may be bonded to more. NMe₂ is dimethylamido.", "molecules": ["Zr(NMe₂)₄, tetrakis(dimethylamido)zirconium (TDMAZ)", "H, hydrogen atom"], "structure_from": "r²SCAN+rVV10 in our DFT code relaxed it, after a search with a learned potential. Nothing here shows that the step occurs, and the product may have lower forms.", "series": ["Core levels after a step on α-cristobalite SiO₂(101) with 4.9 single silanols per nm²: first M(NMe₂)₄ binds at O–H and loses NMe₂ as HNMe₂; and in this step the radical H takes a hydrogen from the grafted group's NMe₂, changing the central atom M", "Core levels after a step on α-cristobalite SiO₂(101) with 4.9 single silanols per nm²: first ZrL₄ binds at O–H and loses L as HL; and in this step the radical H takes a hydrogen from the grafted group's L, changing the ligand L", "Core levels after a step on α-cristobalite SiO₂(101) with 4.9 single silanols per nm²: first a precursor of Zr binds at O–H and loses NMe₂ as HNMe₂; and in this step the radical H takes a hydrogen from the grafted group's NMe₂, changing the rest of the precursor", "Core levels after a step on α-cristobalite SiO₂(101) with 4.9 single silanols per nm²: first Zr(NMe₂)₄ binds at O–H and loses NMe₂ as HNMe₂; and in this step the radical R takes a hydrogen from the grafted group's NMe₂, changing the radical R"], "slab": "The slab was cut from the bulk crystal, with two sheets of tetrahedra. Its lowest layers are held at the bulk's places, and their cut bonds are capped with H. Its top was annealed with the learned potential PET-MAD-S 1.6, and r²SCAN+rVV10 then chose among several forms. Here its cell has 64 O, 32 Si, 32 H, Zr, 6 C and 3 N in all, on 1.63 nm², which makes 0.61 of the added species per nm².", "definition": "A binding energy is the energy that takes one electron out of that atom's core shell, with the other electrons relaxed and the nuclei held, as in the main line of an X-ray photoelectron spectrum (XPS). It counts from the clean face's vacuum level, with the substrate's own lines held where they are on the clean face, as spectra are aligned in practice. A measured spectrum counts from the sample's Fermi level, and so lies several eV lower, so it's the distances between the lines here, the substrate's included, that compare with one. A shift is this line less the other, so that a positive one is a higher binding energy. Its initial-state part is the change in the depth of the shell's Kohn–Sham level without a hole, and its final-state part is the rest, which is negative where the hole is better screened. Satellites, multiplets and vibrations are left out.", "method": "Plane-wave PAW DFT in VASP 6.6.1, in r²SCAN, HSE06 and PBEsol, all on that one structure, with a cutoff of 450 eV, real-space projectors, Gaussian smearing of 0.05 eV, the Γ point, and the Coulomb kernel cut off across the vacuum. The PAW files are O, Si_GW, H, Zr_sv, C and N_GW. Each energy is the difference of two self-consistent total energies, with and without the hole (ΔSCF). The hole is spherical and has no spin, and the rest of the core is frozen. The runs are spin-polarised, with the total moment held at 1 μB. The electron leaves the slab. Our own classical correction turns the thin slab, with a hole in every cell, into a thick solid with one hole. It treats the hole as a charge in a layered dielectric (after Komsa and Pasquarello, Phys. Rev. Lett. 110, 095505, 2013), whose permittivity is the slab's own answer to a field in r²SCAN. With a hole the bands' fillings are held, with few or no empty bands, so VASP's warnings of too few bands and of their order are expected. The energy is minimised until a step gains under 3 meV, or for at most 21 steps (twice, if those still gain over 30), in PBEsol from the ground state's orbitals, and then in each other functional from the last one's. That aims at the state which grows out of the ground state, though where the hole pulls an empty level down, electrons can drift into it. Charges are Bader's, from critic2, and count the hole's own. They're only a rough guide to a shift, since a hole makes its atom's basin swell, and the border between two atoms of one element moves easily. So a species' gain of Bader electrons overstates what the hole draws from the slab, most of all where its atom is bonded to the surface. A bond here is a distance within about 0.4 Å of the sum of two covalent radii.", "scale": "The calculation gives only differences, so each functional is made to match one measured line of each element, which no shift depends on: Zr 3d5/2 at 178.8 eV from the Fermi level in zirconium (as given by the X-Ray Data Booklet), with HSE06 made to match r²SCAN on ZrCl4 gas instead; N 1s at 405.52 eV in NH3 gas (as given by Jana and Herbert, 2023); C 1s at 290.84 eV in CH4 gas (as given by Wang and Chong, 2025); O 1s at 539.9 eV in H2O gas (as given by Ozaki et al., 2016); Si 2p3/2 at 107.1 eV in SiH4 gas (our estimate from the 107.3 eV that Ozaki et al., 2016 give for Si 2p, which we take for the doublet's centre). ", "known_errors": "Our lab check was on OH, water and small molecules on oxides, half of them on TiO₂. r²SCAN missed 14 measured shifts between two lines of one element in one sample by 0.30 eV on average, or 11% of their mean size (HSE06 by 0.31 eV and PBEsol by 0.29 eV), and by 1.1 at most, and had the right sign in 14 of the 14 of 0.2 eV or more. It missed 4 distances between lines of unlike elements by 0.34 eV on average, or 0.16% (HSE06 by 0.26 eV and PBEsol by 0.53 eV), and by 0.5 at most. That met our own marks. It had no case like this one, with such a species on this sort of substrate, so these values' errors may be larger. A transition metal's own line in a compound is less sure: r²SCAN missed 6 measured shifts of Ti, Cr, Fe and Co between gases by 0.45 eV on average, or 18% (HSE06 by 0.30 eV). The scale of Zr is set in a metallic crystal, and carries over to other materials less well. On such scales r²SCAN's binding energies of gases were off from measurements by -0.1 to +0.1 eV for Sn, -1.2 to -0.3 eV for Ti, -1.1 to -0.3 eV for Cr, +0.3 to +0.4 eV for Fe and +0.2 to +0.9 eV for Co (at most 0.3%), and no other element was tested. A distance between such a line and another element's has that error too, and shifts between like compounds should be surer. On the molecules by which we chose the PAW files, r²SCAN's shifts differed on average from those of all-electron PySCF, whose whole core relaxes, by 0.05 eV for Zr (2%; 4 molecules; 0.05 eV in the final-state part alone), 0.04 eV for N (1%; 8 molecules; 0.02 eV in the final-state part alone), 0.05 eV for C (1%; 10 molecules; 0.03 eV in the final-state part alone), 0.03 eV for O (2%; 8 molecules; 0.05 eV in the final-state part alone) and 0.18 eV for Si (7%; 6 molecules; 0.11 eV in the final-state part alone). In tests on a few insulators and semiconductors, a line moved by 0.03 eV on average and 0.16 at most with the holes twice as far apart, at the same coverage (21 holes, in PBEsol); by 0.03 eV on average and 0.10 at most with a thicker slab (9 holes, in PBEsol); by 0.01 eV on average and 0.08 at most with a finer k-mesh (15 holes, in PBEsol); by 0.03 eV on average and 0.13 at most with a cutoff of 600 eV and exact projectors (9 holes, in r²SCAN). Between our thin slabs of one compound, the distance of the substrate's own lines from each other varies by up to about 0.4 eV (0.7 in SrTiO₃). No shift of a surface species from a free molecule was checked against measurements, and such a one also has the error of the face's vacuum level. The lines are for this coverage, and include the field of the species in the other cells. In three PBEsol tests outside metals, a quarter of the coverage moved a line by 0.14 to 0.37 eV, or 14 to 27% of the species' change to the vacuum level. A line also depends on its structure: bonds 0.02 Å shorter moved one molecule's Hf 4f by 0.22 eV.", "substrate": {"about": "Its own lines are of a hole on one atom near the clean slab's middle, which is only 4 Å under its outermost atoms, moved by their initial-state shifts to the mean of that element's atoms there.", "binding_energy_eV": {"Si 2p3/2": {"r²SCAN": 108.64, "HSE06": 108.69, "PBEsol": 108.4}, "O 1s": {"r²SCAN": 537.97, "HSE06": 537.95, "PBEsol": 537.94}}, "electronic_permittivity_in_the_slab's_middle_in_r²SCAN": 2.2, "change_of_the_vacuum_level_from_the_clean_face's_in_r²SCAN_eV": -0.38}, "lines": [{"line": "Zr 3d5/2", "atom": "Zr1", "which_is": "Zr in C6H17N3Zr, bonded to 3 N, and to 2 O of the surface", "atoms_like_it_with_itself": 1, "bond_lengths_ang": {"N": [2.04, 2.1, 2.15], "surface O": [2.01, 2.53]}, "height_over_the_clean_face's_outermost_heavy_atom_ang": 1.3, "binding_energy_eV": {"r²SCAN": 185.69, "HSE06": 185.54, "PBEsol": 185.47}, "shifts": [{"from": "free Zr(NMe2)4's Zr bonded to 4 N", "eV": {"r²SCAN": 0.48, "HSE06": 0.32, "PBEsol": 0.54}, "initial-state_part_in_r²SCAN_eV": 1.26, "final-state_part_in_r²SCAN_eV": -0.78}], "in_r²SCAN": {"bader_charge_without_and_with_the_hole_e": [2.4, 2.28], "species'_gain_of_bader_electrons_with_the_hole": 0.19, "moment_without_and_with_the_hole_muB": [0.19, 0.6], "correction_for_the_hole's_images_already_included_eV": 2.29}}, {"line": "N 1s", "atom": "N2", "which_is": "N in C6H17N3Zr, bonded to 2 C and Zr", "atoms_like_it_with_itself": 2, "bond_lengths_ang": {"C": [1.44, 1.45], "Zr": [2.04]}, "height_over_the_clean_face's_outermost_heavy_atom_ang": 2.4, "binding_energy_eV": {"r²SCAN": 403.1, "HSE06": 403.12, "PBEsol": 403.29}, "shifts": [{"from": "free Zr(NMe2)4's N bonded to 2 C and Zr", "eV": {"r²SCAN": 0.25, "HSE06": 0.24, "PBEsol": 0.27}, "initial-state_part_in_r²SCAN_eV": 0.8, "final-state_part_in_r²SCAN_eV": -0.55}], "in_r²SCAN": {"bader_charge_without_and_with_the_hole_e": [-1.3, -1.21], "species'_gain_of_bader_electrons_with_the_hole": 0.12, "range_of_the_like_atoms'_initial-state_shifts_from_this_one_eV": [0.0, 0.05], "correction_for_the_hole's_images_already_included_eV": 2.29}}, {"line": "N 1s", "atom": "N3", "which_is": "N in C6H17N3Zr, bonded to 2 C and Zr", "atoms_like_it_with_itself": 1, "bond_lengths_ang": {"C": [1.35, 1.46], "Zr": [2.1]}, "height_over_the_clean_face's_outermost_heavy_atom_ang": 2.5, "binding_energy_eV": {"r²SCAN": 403.42, "HSE06": 403.47, "PBEsol": 403.73}, "shifts": [{"from": "free Zr(NMe2)4's N bonded to 2 C and Zr", "eV": {"r²SCAN": 0.57, "HSE06": 0.59, "PBEsol": 0.71}, "initial-state_part_in_r²SCAN_eV": 1.32, "final-state_part_in_r²SCAN_eV": -0.75}], "in_r²SCAN": {"bader_charge_without_and_with_the_hole_e": [-1.35, -1.25], "species'_gain_of_bader_electrons_with_the_hole": 0.12, "correction_for_the_hole's_images_already_included_eV": 2.28}}, {"line": "C 1s", "atom": "C4", "which_is": "C in C6H17N3Zr, bonded to 3 H and N", "atoms_like_it_with_itself": 5, "bond_lengths_ang": {"H": [1.09, 1.1, 1.1], "N": [1.46]}, "height_over_the_clean_face's_outermost_heavy_atom_ang": 1.9, "binding_energy_eV": {"r²SCAN": 290.76, "HSE06": 290.78, "PBEsol": 290.76}, "shifts": [{"from": "free Zr(NMe2)4's C bonded to 3 H and N (the mean of 8 such atoms, at 290.89 eV in r²SCAN, which lie from 290.81 to 290.98)", "eV": {"r²SCAN": -0.14, "HSE06": -0.14, "PBEsol": -0.11}, "initial-state_part_in_r²SCAN_eV": 0.54, "final-state_part_in_r²SCAN_eV": -0.68}], "in_r²SCAN": {"bader_charge_without_and_with_the_hole_e": [0.33, -0.79], "species'_gain_of_bader_electrons_with_the_hole": 0.07, "range_of_the_like_atoms'_initial-state_shifts_from_this_one_eV": [-0.16, 0.18], "correction_for_the_hole's_images_already_included_eV": 2.25}}, {"line": "C 1s", "atom": "C5", "which_is": "C in C6H17N3Zr, bonded to 2 H and N", "atoms_like_it_with_itself": 1, "bond_lengths_ang": {"H": [1.08, 1.08], "N": [1.35]}, "height_over_the_clean_face's_outermost_heavy_atom_ang": 3.7, "doubt": "The atom has a moment, so its measured line is split by the hole's spin, and this is only about the mean of those parts.", "binding_energy_eV": {"r²SCAN": 289.58, "HSE06": 289.55, "PBEsol": 289.6}, "shifts": [{"from": "free Zr(NMe2)4's C bonded to 3 H and N (the mean of 8 such atoms, at 290.89 eV in r²SCAN, which lie from 290.81 to 290.98)", "eV": {"r²SCAN": -1.32, "HSE06": -1.37, "PBEsol": -1.27}, "initial-state_part_in_r²SCAN_eV": 0.16, "final-state_part_in_r²SCAN_eV": -1.48}], "in_r²SCAN": {"bader_charge_without_and_with_the_hole_e": [0.42, -0.62], "species'_gain_of_bader_electrons_with_the_hole": 0.11, "moment_without_and_with_the_hole_muB": [0.33, 0.25], "correction_for_the_hole's_images_already_included_eV": 2.32}}, {"line": "O 1s", "atom": "O6", "which_is": "surface O bonded to H and Si, and to Zr of the species", "atoms_like_it_with_itself": 1, "bond_lengths_ang": {"H": [0.97], "Si": [1.65], "species Zr": [2.53]}, "height_over_the_clean_face's_outermost_heavy_atom_ang": 0.1, "binding_energy_eV": {"r²SCAN": 538.99, "HSE06": 538.99, "PBEsol": 538.87}, "shifts": [{"from": "the substrate's own line", "eV": {"r²SCAN": 1.01, "HSE06": 1.04, "PBEsol": 0.92}, "initial-state_part_in_r²SCAN_eV": 0.92, "final-state_part_in_r²SCAN_eV": 0.09}], "in_r²SCAN": {"bader_charge_without_and_with_the_hole_e": [-1.47, null], "correction_for_the_hole's_images_already_included_eV": 2.12}}, {"line": "O 1s", "atom": "O7", "which_is": "surface O bonded to Si, and to Zr of the species", "atoms_like_it_with_itself": 1, "bond_lengths_ang": {"Si": [1.59], "species Zr": [2.01]}, "height_over_the_clean_face's_outermost_heavy_atom_ang": -0.4, "binding_energy_eV": {"r²SCAN": 536.15, "HSE06": 536.13, "PBEsol": 536.2}, "shifts": [{"from": "the substrate's own line", "eV": {"r²SCAN": -1.82, "HSE06": -1.82, "PBEsol": -1.74}, "initial-state_part_in_r²SCAN_eV": -1.01, "final-state_part_in_r²SCAN_eV": -0.81}], "in_r²SCAN": {"bader_charge_without_and_with_the_hole_e": [-1.5, -0.86], "correction_for_the_hole's_images_already_included_eV": 2.12}}], "agreement_of_the_functionals": {"shifts_whose_sign_they_agree_on": 7, "shifts_whose_sign_they_disagree_on": 0, "their_mean_span": "0.10 eV, or 13% of the shifts' mean size"}, "clean_face's_top_atoms'_binding_energies_in_r²SCAN_eV": ["O bonded to H and Si, 0.3 Å deep: 538.52", "O bonded to 2 Si, 1.3 Å deep: 538.13", "O bonded to 2 Si, 1.9 Å deep: 538.04", "O bonded to 2 Si, 2.9 Å deep: 537.98"], "structure": {"about": "In Å, with z along the outward normal. The atoms with lines are numbered, and the rest of the species and the slab's nearest atoms follow.", "cell_ang": [[12.857, 0.0, 0.0], [-2.052, 12.692, 0.0], [0.0, 0.0, 23.0]], "atoms": ["Zr1 0.00 0.00 0.00", "N2 1.03 -1.44 1.01", "N3 -1.73 -0.15 1.18", "C4 -2.93 0.45 0.59", "C5 -1.91 -0.70 2.40", "O6 2.17 -0.04 -1.29", "O7 -0.94 -0.41 -1.73", "C 2.14 -1.41 1.92", "C 0.48 -2.78 0.81", "H 2.98 -2.04 1.58", "H 2.52 -0.39 2.04", "H 1.86 -1.77 2.92", "H -0.35 -2.75 0.10", "H 0.09 -3.19 1.75", "H 1.23 -3.47 0.41", "C 1.50 2.86 -0.06", "N 0.34 2.09 0.38", "C -0.15 2.66 1.64", "H 1.80 2.59 -1.07", "H 2.36 2.73 0.61", "H 1.26 3.93 -0.08", "H -1.00 2.11 2.02", "H 0.63 2.66 2.41", "H -0.45 3.71 1.49", "H -2.73 0.79 -0.42", "H -3.75 -0.28 0.55", "H -3.27 1.30 1.19", "H -1.06 -1.15 2.90", "H -2.89 -0.72 2.86", "H 2.54 -0.89 -1.04", "Si -1.21 -1.06 -3.15", "H -0.79 2.67 -0.66", "Si 2.56 0.59 -2.77", "H -3.73 2.77 -1.34", "O 1.25 1.44 -3.15", "O 2.76 -3.57 -1.66", "O -0.72 -0.01 -4.30", "O -0.38 -2.44 -3.30", "O -1.50 3.11 -1.26", "O 2.79 -0.60 -3.84", "O 3.85 1.55 -2.67", "O -2.76 -1.48 -3.43", "O 0.12 4.74 -2.66", "O -4.66 2.76 -1.64", "H 3.68 -3.58 -1.35", "O -4.10 0.71 -3.24", "Si 0.05 1.42 -4.24", "O 2.64 4.89 -3.36", "Si -1.17 3.75 -2.69"]}, "run_times": ["the ground state of a slab in VASP, in PBEsol and then r²SCAN and then HSE06, with its answer to a field (138 atoms): 2,436 s on 16 vCPUs (AMD EPYC).", "a core hole of a slab in VASP, in PBEsol and then r²SCAN and then HSE06, 7 runs (138 atoms): 1,394 to 2,612 s each on 16 vCPUs (AMD EPYC, Intel Xeon)."]}